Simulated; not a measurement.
{"formula": "SnSeS", "space_group": "Pmn2_1", "property": "electric field gradients and quadrupole couplings", "method": {"name": "r²SCAN+rVV10", "program": "dft", "known_error": "In our tests on 74 crystals, 83 quadrupole couplings of various elements lay typically 10% from the measured ones, and within 25% four times in five, though small ones can be far off."}, "notes": ["The gradients are for atoms at rest. Vzz is the tensor's principal value of largest size. A coupling is the size of eQVzz/h, for the isotope's tabulated quadrupole moment Q (Stone, IAEA, INDC(NDS)-0833, 2021). A site's number counts its element's sites in the structure's order.", "Spin–orbit coupling is left out, which can move the gradients at and beside Sn. In our tests it moved some heavy elements' by next to nothing, and Bi's in Bi₂Se₃ by over half."], "caution": "Some of these results are doubtful; see the notes after them.", "structure": {"cell": {"a": 3.745, "b": 6.474, "c": 12.302}, "sites": [["Sn", "2a", 0, 0.0895, 0], ["Sn", "2a", 0, 0.4105, 0.4983], ["Se", "2a", 0, 0.0753, 0.3692], ["Se", "2a", 0, 0.7428, 0.6299], ["S", "2a", 0, 0.4205, 0.8821], ["S", "2a", 0, 0.7558, 0.1158]], "relaxed_in": "r²SCAN+rVV10", "starting_structure": "a calculated one from the Open Quantum Materials Database"}, "values": {"sites": {"Sn1": {"Vzz_1e21_V_per_m2": 1.47, "asymmetry": 0.37}, "Sn2": {"Vzz_1e21_V_per_m2": -2.22, "asymmetry": 0.81}, "Se1": {"Vzz_1e21_V_per_m2": -6.41, "asymmetry": 0.45}, "Se2": {"Vzz_1e21_V_per_m2": -6.58, "asymmetry": 0.29}, "S1": {"Vzz_1e21_V_per_m2": -5.42, "asymmetry": 0.17, "Vzz_axis": "along c", "isotope": "33S", "quadrupole_coupling_size_MHz": 9.1, "highest_NQR_line_MHz": 4.57}, "S2": {"Vzz_1e21_V_per_m2": -5.49, "asymmetry": 0.08, "Vzz_axis": "along c", "isotope": "33S", "quadrupole_coupling_size_MHz": 9.21, "highest_NQR_line_MHz": 4.61}}}, "ground_state": {"method": "r²SCAN+rVV10", "program": "dft", "energy_above_hull_meV_per_atom": 8, "magnetic_order": "none"}, "notes_on_the_results": {"notes": ["By Löwdin's projections, S1's p orbital along the axis of Vzz holds 1.64 electrons, and the two across it 1.46 each on average; S2's p orbital along the axis of Vzz holds 1.64 electrons, and the two across it 1.46 each on average. These counts move charge from anions to cations, so they compare only between sites with like neighbours, and to about 0.03 electron. In our tests an imbalance of under 0.2 electron followed the gradient poorly.", "Where the asymmetry is near 1, Vzz's sign and axis say little.", "The remaining notes are on the crystal's structure and ground state.", "The crystal's relaxation moved far from the starting structure.", "At its size, the gap in r²SCAN+rVV10 is typically 20 to 40% too narrow, by our tests, and can be under half the real one."]}, "run_times": {"this_property": ["r²SCAN+rVV10 single point with electric field gradients (12 atoms, 150 k-points): 37 s on 4 vCPUs (Intel Xeon).", "r²SCAN+rVV10 single point (12 atoms, 150 k-points): 31 s on 4 vCPUs (AMD EPYC).", "Together these used 4.5 vCPU-minutes."]}}